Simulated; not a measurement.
{"material": "amorphous Zr₇₀Y₂₂La₈ oxide", "family": "amorphous high-κ oxides", "design": {"base": "Zr", "second": "Y", "second_percent": 22, "third": "La", "third_percent": 8, "fourth": null, "fourth_percent": 0, "nitrogen": 0}, "nominal_atomic_percent": {"La": 2.81, "O": 64.91, "Y": 7.72, "Zr": 24.56}, "method": "One cell of this glass, which learned potentials quenched from the melt and DFT then relaxed. One cell's values scatter about the glass's. Springs kept the hot anions from pairing. So fast a quench leaves more disorder than a real glass has, and the composition may really crystallise or unmix. VASP then calculated the cells in r²SCAN+rVV10 at one k-point, without spin. A cell counts as relaxed if no force is over 0.15 eV/Å. A learned potential proposes how the ions follow a strain or a field, and directions in which it slides are pinned. That can leave one cell's modulus a fifth too high. The moduli are Voigt's averages, an upper bound. Neighbours are counted within 1.32 times the cation's usual distance to its three nearest anions, and their means are over the cations. The mean bond length averages each kind of bond's median. The formation energy is from the elements' crystals and molecules, whose runs had their own cutoff and k-meshes, with no correction. The electrons' responses are plain r²SCAN's. The spectrum is of independent electrons on a finer mesh, with the empty bands raised by HSE06's shift. Tauc's line is fitted where α is 30,000 to 200,000 per cm, and no gap is given where it ends well below the cells' lowest transitions. The index is at 633 nm, from ε∞ in a finite field, with that spectrum's dispersion.", "check_against_measurements": {"summary": "Against measurements on dense films and bulk glasses of oxides and oxynitrides, this method's mean error, and its root-mean-square error in a change, were: density 1% low and 5% (45 cases); Young's modulus 18% low and 21% (29 cases); index 1% high and 3% (34 cases); dielectric constant κ 3% low and 37% (76 cases); Tauc gap 13% low and 23% (31 cases, and 1 with no value). Over amorphous materials of all sorts, they were 1% high and 2% for 50 bond lengths, and 1% high and 13% for 53 coordination numbers. No formation energy or thermal conductivity was compared.", "properties": {"density": {"bar": "met", "least_change_taken_as_resolved": "12%"}, "Young's modulus": {"bar": "missed, with an error in a change of 21% (23% among films), against a bar of 11% and 64% for predicting no change", "least_change_taken_as_resolved": "26%"}, "refractive index": {"bar": "missed, with an error in a change of 4.1% among films, against a bar of 3.5% and 19% for predicting no change", "least_change_taken_as_resolved": "7%"}, "dielectric constant κ": {"bar": "missed, with an error in a change of 37% (45% among films), against a bar of 15% and 90% for predicting no change", "least_change_taken_as_resolved": "57%"}, "Tauc gap": {"bar": "missed, with an error in a change of 23%, against a bar of 9% and 39% for predicting no change", "least_change_taken_as_resolved": "26%"}, "mean bond length": {"bar": "missed, with an error in a change of 2.7% among films, against a bar of 2% and 22% for predicting no change", "least_change_taken_as_resolved": "4%"}, "mean coordination number": {"bar": "missed, with an error in a change of 13% (15% among films), against a bar of 10% and 69% for predicting no change", "least_change_taken_as_resolved": "17%"}}}, "known_limit": "In the comparison with measurements, five of nine films with much La or Zr had a calculated κ of 1.6 to 1.8 times the measured one, though two of LaLuO₃ had a third too little. So a rise in κ that comes from adding either may not be real.", "atoms_in_the_cell": {"La": 3, "O": 65, "Y": 7, "Zr": 25}, "density_g_per_cm3": 5.484, "youngs_modulus_gpa": 129.217, "mean_coordination": 6.457, "mean_bond_length_angstrom": 2.196, "formation_energy_ev_per_atom": -3.718, "bulk_modulus_gpa": 121.397, "shear_modulus_gpa": 48.85, "failures": [], "structure_from_the_learned_potential": {"cubic_cell_side_angstrom": 10.975, "positions_angstrom": {"La": [[3.983, 9.991, 0.977], [10.95, 7.596, 0.02], [7.944, 9.986, 1.833]], "O": [[7.103, 3.369, 0.143], [10.964, 6.225, 7.229], [7.929, 9.082, 10.628], [2.273, 8.816, 10.655], [7.033, 1.49, 2.126], [4.349, 0.812, 6.826], [9.707, 5.724, 0.893], [1.313, 6.078, 1.771], [1.572, 3.646, 0.689], [7.169, 5.937, 8.654], [5.488, 5.411, 6.618], [4.807, 1.338, 0.412], [6.446, 4.578, 2.696], [4.033, 6.527, 1.73], [9.117, 3.13, 5.133], [4.456, 2.764, 3.443], [8.232, 10.48, 6.863], [6.487, 2.822, 5.554], [6.348, 10.818, 8.771], [0.974, 6.544, 4.875], [2.766, 9.026, 7.925], [1.063, 0.437, 3.449], [3.48, 0.291, 9.383], [9.294, 3.348, 2.498], [9.715, 0.552, 5.139], [4.909, 8.605, 9.685], [3.667, 5.666, 4.366], [5.795, 3.6, 8.45], [2.058, 0.524, 0.735], [8.369, 5.523, 5.925], [5.887, 7.604, 4.331], [10.351, 8.743, 2.14], [1.084, 3.669, 3.742], [9.875, 0.742, 1.934], [5.414, 8.743, 6.69], [9.311, 6.809, 9.64], [1.393, 0.102, 6.675], [2.765, 1.716, 5.136], [0.112, 8.73, 7.896], [5.96, 8.684, 1.61], [10.105, 0.214, 8.337], [4.107, 3.695, 0.566], [7.751, 8.403, 8.185], [4.255, 5.855, 9.762], [9.812, 3.377, 10.795], [0.457, 2.889, 6.912], [8.192, 0.935, 10.343], [8.162, 9.2, 3.867], [3.005, 8.346, 5.198], [10.077, 5.377, 3.662], [7.983, 2.18, 7.747], [0.542, 9.116, 5.13], [10.766, 9.996, 10.791], [9.046, 4.436, 8.36], [6.983, 6.313, 0.382], [9.109, 8.201, 6.015], [7.963, 6.591, 3.155], [3.291, 3.032, 8.862], [2.2, 9.291, 2.559], [3.086, 6.542, 7.364], [1.743, 6.245, 10.064], [4.121, 10.781, 3.833], [6.601, 0.116, 5.062], [1.223, 1.684, 9.237], [2.969, 3.875, 6.444]], "Y": [[10.562, 1.928, 3.793], [10.826, 4.693, 5.714], [1.254, 10.402, 9.197], [9.841, 7.63, 3.942], [2.433, 7.222, 3.288], [10.146, 2.45, 8.714], [6.16, 1.837, 9.609]], "Zr": [[8.324, 10.306, 9.017], [10.346, 10.126, 6.501], [8.006, 1.422, 5.886], [4.546, 10.182, 8.043], [10.957, 4.515, 1.784], [2.963, 3.76, 4.437], [8.177, 4.683, 3.849], [6.12, 6.801, 2.311], [2.234, 1.998, 7.25], [8.447, 5.057, 10.362], [2.804, 2.096, 10.678], [4.134, 4.715, 8.041], [5.619, 2.95, 1.727], [0.566, 10.398, 1.676], [1.378, 7.663, 6.543], [8.642, 2.112, 0.957], [4.6, 7.05, 5.727], [2.912, 5.329, 0.494], [4.916, 1.276, 4.907], [6.717, 7.639, 9.836], [9.032, 6.798, 7.638], [3.135, 7.56, 9.309], [2.276, 10.449, 4.644], [7.234, 4.195, 7.187], [7.199, 9.119, 5.596]]}}, "structure_relaxed_by_dft": {"cubic_cell_side_angstrom": 10.97, "positions_angstrom": {"La": [[3.976, 9.976, 0.98], [10.922, 7.594, 0.012], [7.959, 9.977, 1.801]], "O": [[7.086, 3.361, 0.146], [10.962, 6.241, 7.22], [7.943, 9.013, 10.618], [2.247, 8.803, 10.654], [7.033, 1.505, 2.162], [4.313, 0.811, 6.83], [9.709, 5.667, 0.865], [1.317, 6.107, 1.764], [1.559, 3.648, 0.705], [7.163, 5.918, 8.637], [5.501, 5.41, 6.61], [4.797, 1.329, 0.431], [6.429, 4.593, 2.709], [4.017, 6.554, 1.726], [9.064, 3.154, 5.158], [4.465, 2.765, 3.447], [8.242, 10.465, 6.879], [6.445, 2.788, 5.601], [6.34, 10.806, 8.744], [0.976, 6.556, 4.873], [2.751, 9.023, 7.923], [1.05, 0.455, 3.448], [3.493, 0.291, 9.383], [9.3, 3.352, 2.493], [9.714, 0.575, 5.176], [4.897, 8.6, 9.668], [3.648, 5.671, 4.366], [5.825, 3.605, 8.452], [2.019, 0.518, 0.693], [8.34, 5.565, 5.887], [5.877, 7.582, 4.315], [10.352, 8.741, 2.137], [1.076, 3.684, 3.753], [9.865, 0.749, 1.945], [5.416, 8.718, 6.694], [9.307, 6.785, 9.619], [1.401, 0.108, 6.682], [2.767, 1.709, 5.111], [0.126, 8.735, 7.914], [5.958, 8.683, 1.577], [10.105, 0.228, 8.357], [4.094, 3.695, 0.596], [7.738, 8.387, 8.175], [4.27, 5.864, 9.773], [9.752, 3.32, 10.699], [0.503, 2.903, 6.846], [8.09, 0.826, 10.446], [8.142, 9.201, 3.87], [3.011, 8.357, 5.198], [10.081, 5.401, 3.655], [7.982, 2.159, 7.787], [0.541, 9.124, 5.137], [10.723, 9.988, 10.782], [9.061, 4.454, 8.278], [6.98, 6.281, 0.37], [9.124, 8.216, 6.017], [7.973, 6.609, 3.108], [3.347, 3.02, 8.879], [2.199, 9.314, 2.563], [3.088, 6.531, 7.366], [1.738, 6.228, 10.043], [4.129, 10.768, 3.837], [6.585, 0.103, 5.112], [1.251, 1.713, 9.199], [3.06, 3.842, 6.442]], "Y": [[10.545, 1.937, 3.818], [10.822, 4.71, 5.708], [1.251, 10.418, 9.209], [9.833, 7.653, 3.95], [2.427, 7.238, 3.293], [10.186, 2.475, 8.644], [6.133, 1.823, 9.597]], "Zr": [[8.32, 10.286, 9.039], [10.345, 10.13, 6.52], [7.987, 1.408, 5.925], [4.538, 10.159, 8.034], [0.017, 4.534, 1.833], [2.978, 3.758, 4.427], [8.177, 4.71, 3.825], [6.116, 6.794, 2.294], [2.281, 1.985, 7.243], [8.444, 5.036, 10.33], [2.814, 2.099, 10.678], [4.161, 4.706, 8.043], [5.625, 2.946, 1.731], [0.556, 10.407, 1.68], [1.384, 7.671, 6.55], [8.636, 2.112, 0.945], [4.602, 7.039, 5.723], [2.914, 5.338, 0.494], [4.915, 1.285, 4.912], [6.698, 7.599, 9.82], [9.02, 6.789, 7.614], [3.126, 7.555, 9.308], [2.277, 10.457, 4.64], [7.241, 4.191, 7.156], [7.197, 9.113, 5.608]]}}, "run_times": ["melt and quench on the learned potential PET-MAD-S 1.6 (with VASP's single points, to correct its pressure), 6 runs (97 to 102 atoms): 8,695 to 11,865 s each on 4 vCPUs (AMD EPYC).", "r²SCAN+rVV10 relaxation in VASP, 6 runs (97 to 102 atoms): 365 to 1,130 s each on 16 vCPUs (AMD EPYC, Intel Xeon).", "r²SCAN response to a field in VASP, 4 runs (97 to 102 atoms): 2,381 to 4,067 s each on 16 vCPUs (AMD EPYC).", "r²SCAN+rVV10 force constants in VASP, 4 runs (97 to 102 atoms): 659 to 855 s each on 16 vCPUs (AMD EPYC, Intel Xeon).", "r²SCAN+rVV10 elastic constants in VASP, 6 runs (97 to 102 atoms): 1,037 to 2,238 s each on 16 vCPUs (AMD EPYC, Intel Xeon).", "HSE06 levels in VASP, 4 runs (97 to 102 atoms): 255 to 576 s each on 16 vCPUs (AMD EPYC, Intel Xeon).", "r²SCAN optical spectrum in VASP, 4 runs (97 to 102 atoms): 814 to 1,488 s each on 16 vCPUs (AMD EPYC, Intel Xeon)."]}